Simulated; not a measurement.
{"formula": "KCu3O2(AsO4)2", "space_group": "C2/m", "property": "refractive index and optical absorption", "method": {"name": "r²SCAN by independent particles, moved to HSE06's gap, without excitons, local fields, phonons or spin–orbit coupling", "program": "dft", "known_error": "We have no test on magnets, and in our tests on 54 other crystals with direct gaps over 1.2 eV, it missed the refractive index measured below the gap by 3% on average."}, "notes": ["HSE06 can hold up moments and open a false gap in a compound of more than divalent copper that is really a metal.", "The onsets share the error of HSE06's gap. In our tests on nine magnetic oxides of copper, HSE06's gap was always wider than the measured one, by 1.4 eV on average.", "Coordinates of k are in the reciprocal axes of the conventional cell.", "The remaining notes are on the crystal's structure and ground state.", "r²SCAN can choose the wrong magnetic order, or give one to a crystal that really has none."], "caution": "Some of these results are doubtful; see the notes after them.", "structure": {"cell": {"a": 9.906, "b": 5.949, "c": 7.931, "beta": 115.65}, "sites": [["K", "2a", 0, 0, 0], ["Cu", "2c", 0, 0, 0.5], ["Cu", "4f", 0.25, 0.25, 0.5], ["As", "4i", 0.4429, 0, 0.238], ["O", "4i", 0.2073, 0, 0.5988], ["O", "4i", 0.2939, 0, 0.282], ["O", "4i", 0.3894, 0, 0.0045], ["O", "8j", 0.0467, 0.2596, 0.3349]], "relaxed_in": "r²SCAN", "starting_structure": "a calculated one from the Materials Project"}, "values": {"refractive_index_at_long_wavelengths": 2.24, "electronic_permittivity": 5.0, "refractive_index_at_589_nm": 2.53, "refractive_index_at_589_nm_by_polarisation": {"nearly perpendicular to the ab plane": 2.11, "along b": 2.58, "at 9° from a": 2.84}, "birefringence_at_long_wavelengths": 0.471, "birefringence_at_589_nm": 0.725, "abbe_number": null, "onset_of_direct_absorption_at_1_per_μm_eV": 2.47, "onset_above_band_gap_eV": 0.58, "onset_of_direct_absorption_at_10_per_μm_eV": 2.86, "direct_absorption_at_589_nm_per_μm": 0, "efficiency_of_an_ideal_solar_cell_0.5_μm_thick_by_direct_absorption_percent": 10.8}, "ground_state": {"method": "r²SCAN", "program": "dft", "energy_above_hull_meV_per_atom": 104, "magnetic_order": "ferromagnetic", "kind_of_order_is_decided_in_this_method": false}, "notes_on_the_results": {"notes": ["Every transition is moved up by 1.76 eV, which makes the least direct gap 2.17 eV, as in HSE06. The band gap in HSE06 is 1.89 eV, and without phonons nothing is absorbed between the two.", "The transition across r²SCAN's least direct gap, at the zone-boundary point k = (1, 0, 0), is forbidden or nearly so: its Kane energy 2|p|²/m is under 0.01 eV. The first transition at that point whose mean Kane energy is 1 eV or more lies 2.67 eV higher.", "Some polarisation reaches 1 per μm at 2.41 eV, and at 2.59 eV all of them do, a spread of 0.18 eV. The first polarisation lies at 4° from a and the last perpendicular to the ab plane, 89° apart.", "Up to 9 eV, the mean ε₂, smoothed, has peaks of 9.2 at 3.3 eV, 1.3 at 6.5 eV and 2.1 at 7.3 eV.", "The mean index rises by 0.4630 from 656 to 486 nm, for an Abbe number of 3.3, which doesn't count, since the crystal absorbs at or near those wavelengths.", "Sunlight (AM1.5G) offers 17.2 mA/cm² above the band gap of 1.89 eV, of which a film 500 nm thick on a mirror, with no reflection at its front, absorbs 7.5 by direct transitions. With only the radiative loss of a perfect absorber with that gap, a film's efficiency would be 10.8%. That is as uncertain as the absorption near the edge.", "The shift exceeds the gap that it corrects, so the strength of the absorption near the edge is uncertain. Where that absorption is strong, the index is uncertain too, even at long wavelengths. In a magnet one shift for all transitions is crude, and those within an ion's own shell, which colour many such crystals, are missing. Local fields, which are strong in a molecule or a molecular ion, would lower the index most along its bonds, and can halve the birefringence.", "The remaining notes are on the crystal's structure and ground state.", "Started from a learned potential's guess instead, DFT relaxes the crystal into another form, with space group C2/m and 13.32 Å³ per atom, which is 8 meV per atom lower.", "Another structure of this formula, one from the Materials Project in space group C2/m too but with its atoms arranged differently, lies 8 meV per atom below the crystal.", "Without a U, the gap in r²SCAN of a compound with moments on an open d shell can be several times too narrow."]}, "run_times": {"this_property": ["HSE06 single point with band energies (16 atoms, 45 k-points, bands at 6 k-points, spin-polarised): 83 s on 16 vCPUs (AMD EPYC).", "r²SCAN single point with independent-particle optics, 2 runs (16 atoms, 240 k-points, spin-polarised): 60 s (1 k-point for the optics, 19 empty bands) and 10 min (47 empty bands) on 16 vCPUs (AMD EPYC).", "Together these used 3.4 vCPU-hours."]}}